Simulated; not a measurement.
{"formula": "Ta5Si", "space_group": "Cmmm", "property": "electric field gradients and quadrupole couplings", "method": {"name": "r²SCAN", "program": "dft", "known_error": "In our tests on 74 crystals, 83 quadrupole couplings of various elements lay typically 10% from the measured ones, and within 25% four times in five, though small ones can be far off."}, "notes": ["The gradients are for atoms at rest. Vzz is the tensor's principal value of largest size. A coupling is the size of eQVzz/h, for the isotope's tabulated quadrupole moment Q (Stone, IAEA, INDC(NDS)-0833, 2021). A site's number counts its element's sites in the structure's order.", "Spin–orbit coupling is left out, which can move the gradients at and beside Ta. In our tests it moved some heavy elements' by next to nothing, and Bi's in Bi₂Se₃ by over half."], "caution": "Some of these results are doubtful; see the notes after them.", "values": {"sites": {"Ta1": {"Vzz_1e21_V_per_m2": -29.3, "asymmetry": 0.05, "Vzz_axis": "along b", "isotope": "181Ta", "quadrupole_coupling_size_MHz": 2249, "highest_NQR_line_MHz": 482}, "Ta2": {"Vzz_1e21_V_per_m2": -14.7, "asymmetry": 0.01, "Vzz_axis": "along a", "isotope": "181Ta", "quadrupole_coupling_size_MHz": 1127, "highest_NQR_line_MHz": 241}, "Ta3": {"Vzz_1e21_V_per_m2": 3.8, "asymmetry": 0.01, "Vzz_axis": "along a", "isotope": "181Ta", "quadrupole_coupling_size_MHz": 291, "highest_NQR_line_MHz": 62.4}, "Si": {"Vzz_1e21_V_per_m2": 0.86, "asymmetry": 0.19}}}, "structure": {"cell": {"a": 4.441, "b": 13.338, "c": 3.486}, "sites": [["Ta", "2a", 0, 0, 0], ["Ta", "4i", 0, 0.3383, 0], ["Ta", "4j", 0, 0.161, 0.5], ["Si", "2c", 0.5, 0, 0.5]], "relaxed_in": "r²SCAN", "starting_structure": "a guess, made by putting other elements into a known structure and scaling its cell"}, "ground_state": {"method": "r²SCAN", "program": "dft", "energy_above_hull_meV_per_atom": 163, "magnetic_order": "none"}, "notes_on_the_results": {"notes": ["By Löwdin's projections, Ta1's d orbitals hold 4.14 electrons, and dxy + dx²−y² − (dxz + dyz)/2 − dz² is −0.24, with z along the axis of Vzz; Ta2's d orbitals hold 4.08 electrons, and dxy + dx²−y² − (dxz + dyz)/2 − dz² is −0.18, with z along the axis of Vzz; Ta3's d orbitals hold 4.16 electrons, and dxy + dx²−y² − (dxz + dyz)/2 − dz² is −0.03, with z along the axis of Vzz. These counts move charge from anions to cations, so they compare only between sites with like neighbours, and to about 0.03 electron. A positive imbalance makes Vzz more positive, but uneven p orbitals, which aren't counted, often outweigh it.", "At Si, a coarser mesh of k-points may change the gradient by up to a quarter, or by 0.04 × 10²¹ V/m² where it is small."]}, "run_times": {"this_property": ["r²SCAN single point with electric field gradients (6 atoms, 3,900 k-points): 15 s on 16 vCPUs (AMD EPYC).", "r²SCAN single point with electric field gradients (6 atoms, 1,800 k-points): 18 s on 4 vCPUs (AMD EPYC).", "r²SCAN single point (6 atoms, 864 k-points): 20 s on 4 vCPUs (Intel Xeon).", "Together these used 6.5 vCPU-minutes."]}}